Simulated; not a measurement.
{"material": "amorphous SiO₂/largely crystalline HfO₂ with an oxide layer of 75% Ag and 25% Ti", "family": "dipole layers between amorphous silica and largely crystalline hafnia", "design": {"dopant": "Ag", "codopant": "Ti", "share": 25}, "added_cations_1e14_per_cm2": {"Ag": 5.44, "Ti": 1.81}, "method": "Learned potentials made this structure. NEP89 quenched the two films, and PET-MAD relaxed them, and then, with every mass set to 25 u, melted the middle of the stack at 5000 K, held it at 3200 K for 4.5 ps, cooled it to 1400 K in 9 ps and then to 100 K, and relaxed it. r²SCAN at 500 eV (PAW, Γ point, dipole correction) then relaxed it for up to 12 steps, towards 0.12 eV/Å. Atoms tagged 0 stayed where the potentials put them, and those tagged 2 moved as one body. The undoped stacks' and crystalline oxides' values were calculated beforehand in the DFT code, with the same PAW files. A threshold shift is the vacuum step of a blank, which is the same stack with a layer of HfO₂, less this stack's.", "check_against_measurements": "This method missed its check: for six elements, differences between mean shifts were 0.32 V off, where 0.25 was allowed and predicting no change gives 0.44. That supports a large change's direction, and not its size. The other quantities are unchecked. No measured shift was compared for Ag. Measured with Ti alone, in other stacks: about +0.25 V for 1 nm of its oxide (Maeng et al., Applied Physics Letters 96, 082905, 2010).", "limits": "There is no silicon channel, gate metal or fixed charge, and the layer was put at the interface by hand. The potentials have no explicit long-range electrostatics. PET-MAD's energies favour large dipoles more than r²SCAN's do, so it probably exaggerates differences between layers. The slab's free faces can set its gap. The melt's height is fixed by an assumed volume for each oxide, which the added thickness mostly repeats.", "note": "This is one small glass. Its step scatters from glass to glass by 0.6 to 1.2 V, depending on the layer, so only the mean of many is a prediction. A state's shares are as the DFT code divides it among the atoms, and another division would give other shares.", "zero_of_the_shifts": "The blank only adds HfO₂ to HfO₂, which should shift nothing, yet its vacuum step lies 0.26 ± 0.05 V from that of the stack with no layer, for an unknown cause. So the zero of these shifts is unsure by about that much, and those from the blank were mostly more negative than the measured ones.", "threshold_shift_of_all_cells_V": {"mean": -0.882, "standard_error": 0.079, "cells": 122, "mean_from_the_stack_with_no_layer": -0.603}, "r2SCAN": {"vacuum_step_hafnia_less_silica_eV": -1.366, "slab_gap_eV": 1.842, "highest_filled_state_shares": {"O": 0.52, "Si": 0.03, "Hf": 0.0, "Ti": 0.0, "Ag": 0.45}, "lowest_empty_state_shares": {"O": 0.37, "Si": 0.02, "Hf": 0.05, "Ti": 0.03, "Ag": 0.53}, "threshold_shift_V": -0.456, "largest_force_left_eV_per_angstrom": 0.183, "dopants": {"Ag": {"effective_coordination_number": 3.1, "oxygen_bond_angstrom": 2.315, "share_of_its_oxygens_on_Si": 0.64, "share_of_its_oxygens_on_Hf": 0.43}, "Ti": {"effective_coordination_number": 3.89, "oxygen_bond_angstrom": 1.818, "share_of_its_oxygens_on_Si": 0.29, "share_of_its_oxygens_on_Hf": 0.43}}, "Si_O_Si_bridges": 45, "oxygens_on_one_Si": 7, "O_O_bonds": 0}, "structure_from_the_learned_potentials": {"cell_angstrom": [10.5, 10.5, 29.0], "elements": "O O Si O O O O O O Si Si Si Si O O Si O Si O O O Si Si O O Si O O Si O O O O Si O Si Si O O Si O O O O O O O O Si O O O Si O O O O Si Si Si Si O Si Si O O O O O Si O O Hf O O Hf O Hf Hf O O O Hf Hf O O Hf O Hf O Hf O O O Hf O Hf O O O O O Hf O O O O O O O O O O O O O O O O Hf O O Hf Hf O O O Hf O O Hf Hf O O O Hf O O Hf Hf O Hf Hf Hf Ti O O Ag O Ag O Ag O O O Ag Ti Ag Ag", "tags": "110010010100100011101110111010101001111001101001011001010110000100111010212121212121211122222212111112212222111211112111111211222211222212212122111111111111111", "positions_angstrom": [[0.486, 3.049, 12.941], [4.341, 8.644, 10.045], [0.344, 5.976, 6.388], [9.718, 9.804, 5.576], [4.463, 2.034, 10.384], [4.152, 6.838, 8.075], [7.251, 0.693, 5.461], [10.008, 6.478, 16.086], [0.529, 8.757, 7.695], [7.072, 9.103, 11.127], [0.458, 9.596, 9.067], [3.5, 6.407, 6.648], [5.308, 5.514, 11.908], [6.832, 5.11, 6.938], [0.654, 3.058, 8.119], [5.507, 4.121, 6.806], [6.966, 10.243, 9.958], [9.627, 8.473, 11.501], [7.863, 5.69, 9.268], [6.113, 8.684, 8.08], [1.484, 2.509, 10.5], [5.326, 3.25, 9.899], [8.068, 6.042, 10.881], [4.323, 5.068, 6.191], [0.488, 8.783, 12.322], [1.731, 9.661, 11.768], [4.821, 4.752, 13.264], [5.189, 3.599, 8.314], [0.365, 2.118, 9.406], [5.562, 2.706, 5.934], [6.89, 5.683, 12.012], [8.28, 10.356, 7.664], [5.767, 9.282, 12.131], [6.818, 10.139, 8.347], [4.544, 0.043, 5.544], [1.637, 2.283, 12.098], [3.875, 3.56, 13.816], [7.182, 7.629, 10.552], [9.742, 9.053, 9.965], [5.759, 1.071, 6.098], [3.595, 9.379, 7.695], [4.493, 6.912, 12.008], [6.907, 2.976, 10.242], [9.48, 6.137, 7.317], [3.038, 2.838, 12.661], [8.721, 3.647, 7.668], [3.735, 7.748, 5.686], [1.732, 9.478, 10.13], [0.486, 8.895, 6.061], [9.409, 2.15, 10.085], [9.367, 6.895, 11.498], [1.92, 6.02, 6.865], [4.563, 8.34, 8.499], [8.882, 4.518, 11.174], [1.916, 9.595, 5.616], [4.878, 4.66, 10.631], [0.292, 7.362, 5.491], [4.435, 8.464, 11.648], [8.331, 3.027, 10.971], [8.717, 0.44, 6.192], [3.476, 9.358, 6.066], [0.119, 4.393, 5.909], [10.071, 3.192, 6.903], [4.927, 1.817, 15.909], [9.642, 1.796, 6.191], [0.574, 0.648, 8.691], [3.134, 9.112, 12.33], [1.537, 0.672, 12.294], [2.994, 4.185, 15.011], [8.234, 5.179, 7.805], [8.374, 9.358, 12.109], [5.866, 0.78, 7.694], [6.612, 5.78, 22.013], [6.58, 8.232, 19.631], [4.863, 6.894, 21.722], [6.56, 6.808, 18.163], [6.611, 4.407, 23.485], [4.907, 4.102, 19.38], [1.364, 3.117, 23.113], [6.702, 0.236, 19.857], [3.114, 4.408, 23.484], [8.414, 0.095, 17.877], [8.363, 8.367, 23.109], [2.938, 1.352, 18.094], [1.366, 9.622, 21.526], [8.547, 4.481, 14.656], [8.338, 4.047, 19.365], [1.276, 0.169, 17.89], [3.112, 5.78, 22.01], [3.112, 9.657, 23.485], [10.113, 0.534, 22.009], [10.113, 4.41, 23.486], [3.113, 1.967, 23.539], [6.613, 7.217, 23.538], [1.378, 9.35, 19.436], [1.364, 4.371, 21.529], [10.268, 6.819, 18.159], [10.053, 5.478, 19.728], [6.222, 0.786, 15.944], [4.827, 0.361, 18.146], [1.252, 2.665, 17.819], [8.361, 4.372, 21.53], [8.363, 3.116, 23.112], [10.18, 8.234, 19.674], [10.113, 1.969, 23.537], [3.112, 7.216, 23.535], [4.863, 1.645, 21.722], [10.113, 7.22, 23.537], [6.827, 6.853, 15.968], [1.486, 5.451, 17.938], [8.41, 7.769, 17.991], [8.361, 9.621, 21.525], [8.132, 5.237, 17.662], [10.104, 0.266, 19.869], [3.41, 1.266, 16.108], [3.009, 0.235, 19.871], [8.362, 6.896, 21.721], [3.145, 5.47, 19.907], [3.138, 8.202, 19.761], [6.73, 1.372, 18.106], [4.805, 7.984, 17.825], [6.639, 5.496, 19.81], [10.068, 1.475, 18.223], [6.612, 0.531, 22.012], [8.394, 2.612, 17.861], [3.226, 2.97, 19.35], [10.112, 9.66, 23.478], [1.364, 8.367, 23.109], [4.862, 9.618, 21.528], [1.364, 1.648, 21.722], [8.387, 9.291, 19.428], [1.368, 4.058, 19.371], [4.864, 4.369, 21.527], [6.614, 1.967, 23.538], [6.614, 9.658, 23.484], [4.863, 8.364, 23.111], [1.471, 7.936, 17.87], [8.363, 1.648, 21.721], [3.112, 0.531, 22.013], [3.137, 6.78, 18.344], [1.362, 6.897, 21.72], [4.862, 9.375, 19.452], [10.112, 5.782, 22.013], [4.864, 3.116, 23.111], [8.366, 5.761, 15.867], [4.983, 2.524, 14.451], [10.097, 2.955, 19.671], [4.95, 5.547, 15.538], [6.548, 2.928, 19.534], [7.033, 0.747, 13.664], [5.261, 2.747, 17.241], [1.395, 2.297, 15.349], [4.807, 5.473, 17.901], [8.253, 2.3, 12.475], [9.662, 1.9, 15.164], [6.405, 9.076, 15.863], [9.359, 2.976, 13.851], [3.434, 0.769, 9.107], [1.188, 5.275, 15.34]]}, "structure_after_r2SCAN": {"cell_angstrom": [10.5, 10.5, 29.0], "elements": "O O Si O O O O O O Si Si Si Si O O Si O Si O O O Si Si O O Si O O Si O O O O Si O Si Si O O Si O O O O O O O O Si O O O Si O O O O Si Si Si Si O Si Si O O O O O Si O O Hf O O Hf O Hf Hf O O O Hf Hf O O Hf O Hf O Hf O O O Hf O Hf O O O O O Hf O O O O O O O O O O O O O O O O Hf O O Hf Hf O O O Hf O O Hf Hf O O O Hf O O Hf Hf O Hf Hf Hf Ti O O Ag O Ag O Ag O O O Ag Ti Ag Ag", "tags": "110010010100100011101110111010101001111001101001011001010110000100111010212121212121211122222212111112212222111211112111111211222211222212212122111111111111111", "positions_angstrom": [[0.401, 2.769, 13.086], [4.337, 8.536, 10.064], [0.344, 5.976, 6.388], [9.718, 9.804, 5.576], [4.294, 2.118, 10.366], [4.152, 6.838, 8.075], [7.251, 0.693, 5.461], [9.61, 5.844, 15.77], [0.529, 8.757, 7.695], [7.055, 9.039, 11.104], [0.458, 9.596, 9.067], [3.5, 6.407, 6.648], [5.35, 5.451, 11.968], [6.832, 5.11, 6.938], [0.654, 3.058, 8.119], [5.507, 4.121, 6.806], [6.952, 10.206, 9.964], [9.631, 8.404, 11.465], [7.886, 5.627, 9.289], [6.113, 8.684, 8.08], [1.337, 2.536, 10.559], [5.267, 3.254, 9.894], [8.077, 5.965, 10.895], [4.323, 5.068, 6.191], [0.471, 8.762, 12.302], [1.749, 9.592, 11.746], [4.918, 4.618, 13.29], [5.189, 3.599, 8.314], [0.323, 2.112, 9.384], [5.562, 2.706, 5.934], [6.921, 5.714, 12.076], [8.28, 10.356, 7.664], [5.767, 9.178, 12.126], [6.818, 10.139, 8.347], [4.544, 0.043, 5.544], [1.602, 2.225, 12.115], [3.841, 3.541, 13.825], [7.208, 7.576, 10.52], [9.739, 9.039, 9.958], [5.759, 1.071, 6.098], [3.595, 9.379, 7.695], [4.491, 6.832, 12.132], [6.827, 2.896, 10.21], [9.48, 6.137, 7.317], [2.935, 2.935, 12.646], [8.721, 3.647, 7.668], [3.735, 7.748, 5.686], [1.736, 9.43, 10.114], [0.486, 8.895, 6.061], [9.324, 2.11, 9.939], [9.403, 6.817, 11.458], [1.92, 6.02, 6.865], [4.563, 8.34, 8.499], [8.795, 4.393, 11.218], [1.916, 9.595, 5.616], [4.927, 4.688, 10.637], [0.292, 7.362, 5.491], [4.435, 8.363, 11.664], [8.264, 2.908, 10.902], [8.717, 0.44, 6.192], [3.476, 9.358, 6.066], [0.119, 4.393, 5.909], [10.071, 3.192, 6.903], [4.623, 1.327, 15.681], [9.642, 1.796, 6.191], [0.574, 0.648, 8.691], [3.119, 8.993, 12.34], [1.644, 0.61, 12.264], [2.927, 4.288, 14.933], [8.234, 5.179, 7.805], [8.365, 9.26, 12.103], [5.866, 0.78, 7.694], [6.237, 4.872, 21.675], [6.158, 7.375, 19.29], [4.488, 5.986, 21.384], [6.154, 5.962, 17.853], [6.236, 3.499, 23.147], [4.549, 3.221, 19.012], [0.99, 2.208, 22.775], [6.303, -0.648, 19.526], [2.739, 3.499, 23.146], [8.008, -0.742, 17.53], [7.989, 7.459, 22.771], [2.584, 0.519, 17.747], [0.991, 8.714, 21.188], [8.143, 3.778, 14.472], [7.969, 3.207, 19.037], [0.933, -0.663, 17.542], [2.737, 4.872, 21.673], [2.738, 8.749, 23.147], [9.738, -0.374, 21.671], [9.738, 3.502, 23.148], [2.738, 1.058, 23.202], [6.238, 6.308, 23.2], [1.007, 8.495, 19.082], [0.99, 3.463, 21.191], [9.88, 5.98, 17.871], [9.667, 4.606, 19.424], [5.883, 0.26, 15.687], [4.446, -0.502, 17.76], [0.871, 1.832, 17.445], [7.986, 3.464, 21.192], [7.989, 2.208, 22.775], [9.816, 7.378, 19.367], [9.738, 1.06, 23.199], [2.737, 6.308, 23.198], [4.488, 0.737, 21.385], [9.738, 6.311, 23.199], [6.448, 6.224, 15.712], [1.068, 4.6, 17.625], [8.035, 6.936, 17.719], [7.987, 8.713, 21.187], [7.786, 4.461, 17.329], [9.723, -0.602, 19.502], [3.109, 0.745, 15.766], [2.656, -0.642, 19.525], [7.988, 5.988, 21.384], [2.748, 4.576, 19.566], [2.762, 7.319, 19.421], [6.353, 0.564, 17.85], [4.386, 7.174, 17.432], [6.294, 4.615, 19.481], [9.688, 0.638, 17.849], [6.238, -0.377, 21.674], [8.006, 1.788, 17.544], [2.824, 2.092, 19.032], [9.738, 8.752, 23.141], [0.989, 7.458, 22.771], [4.488, 8.71, 21.19], [0.99, 0.74, 21.384], [8.005, 8.441, 19.09], [0.992, 3.192, 19.038], [4.489, 3.461, 21.189], [6.239, 1.058, 23.201], [6.239, 8.749, 23.146], [4.489, 7.456, 22.773], [1.084, 7.091, 17.543], [7.988, 0.739, 21.383], [2.738, -0.377, 21.675], [2.742, 5.892, 18.011], [0.988, 5.988, 21.382], [4.455, 8.524, 19.094], [9.737, 4.874, 21.675], [4.489, 2.207, 22.773], [7.966, 5.129, 15.583], [4.757, 2.359, 14.465], [9.737, 2.079, 19.32], [4.113, 6.214, 15.189], [6.219, 2.062, 19.307], [7.581, -0.06, 14.034], [4.862, 2.023, 17.177], [1.232, 2.112, 15.186], [4.458, 4.677, 17.634], [8.221, 1.962, 12.268], [9.328, 1.16, 14.953], [6.135, 8.47, 15.596], [9.163, 2.421, 13.755], [3.46, 0.748, 9.088], [0.936, 5.018, 14.97]]}, "run_times": ["melt and quench of 2 cells with the learned potential PET-MAD, 64 runs (159 atoms): 2,038 to 5,096 s each on 4 vCPUs (AMD EPYC, Intel Xeon).", "r²SCAN relaxation, 122 runs (159 atoms): 91 to 1,051 s each on 16 vCPUs (AMD EPYC, Intel Xeon).", "HSE06 single point, 4 runs (159 atoms): 439 to 852 s each on 16 vCPUs (AMD EPYC, Intel Xeon)."]}